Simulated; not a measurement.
{"material": "amorphous Ti₀.₇Si₀.₃O₂ on InAlAs₂", "family": "amorphous insulators on silicon, germanium and other cubic channels", "design": {"channel": "InAlAs2", "host": "Ti", "guest": "Si", "share": 0.3, "nitrogen": 0}, "what": "one periodic stack of amorphous Ti₀.₇Si₀.₃O₂ and InAlAs₂(001), with two interfaces", "formula": "Al24In24Ti35As40O112Si15", "method": "A stack is periodic, with two abrupt interfaces on InAlAs₂(001), and has no native oxide, interlayer, hydrogen or fixed charge. Both of the channel's faces end in Al and In. The insulator has just enough extra anions to take the electrons of the faces' cut bonds. The channel is an unstrained, ordered cell of eight atoms, and not a random alloy. The insulator was melted and quenched between the faces by the learned potential PET-MAD, with every mass set to 25 u, under restraints that keep the channel whole, its back bonds free of anions, the anions apart and the film unpolarised. Then r²SCAN relaxed it for up to about eight steps at one k-point, with the channel's inner planes held, and lined up the two sides by the potentials at their atoms. The insulator's edges are medians over 6 cells of the glass alone, which PET-MAD quenched and r²SCAN relaxed. They are from PBE0 with 1/ε∞ of exact exchange, in one snapshot of PET-MAD's zero-point and 300 K vibrations. The channel's edges are HSE06's at r²SCAN's lattice, with the valence edge raised as spin–orbit coupling raises r²SCAN's. The code is our DFT code, but for the channel's lattice and spin–orbit shift and the glass's ε∞, which are VASP's.", "check_against_measurements": {"summary": "This method failed its check, against internal photoemission from one group on 12 channels and photoemission from seven groups on silicon. Between channels, a change in the insulator's conduction edge over the channel's valence edge was 0.68 eV off (root mean square), where 0.5 was allowed and predicting no change gives 0.70. A change of insulator was 0.69 eV off for electrons, against 0.64, and 0.87 for holes, against 0.92. Without silica, both were about twice as far off as predicting no change. Against internal photoemission, the conduction edges of insulators other than silica lay 0.5 eV too low on silicon, on average, and 0.5 eV too high on germanium. Barriers for holes were 0.7 eV too high on average, and Al₂O₃'s and HfO₂'s on silicon 0.9 to 2.3 eV too high. Nine of the alloy channels weren't compared, SiGe among them. The channel's gap, which the barrier for electrons subtracts, is unchecked, as are the density, the permittivity and the bonds.", "properties": {}}, "caveats": ["The potential feels no long-range field, and it sets where the ions near the interface end up, and so the interface's dipole. Melting eight pairs again in r²SCAN moved their mean barriers by up to 0.7 eV, and the standard errors leave that out.", "A stack has a gap if r²SCAN gives it over 0.3 eV at its one k-point. The others are averaged in, and the mean is unsound if they are the majority.", "By our own rule, a cell is partly crystallised if its cations' strongest Bragg peak is over half a perfect crystal's. Glassy ones have 0.15 to 0.4 of it, and some lie between.", "The hybrid's gaps of these glasses can miss those of real films by about 2 eV either way. Silica's is 9.9 eV against a measured 8.9 (Afanas'ev and Stesmans, 2000)."], "this_stack": {"electron_barrier_ev": 0.41, "hole_barrier_ev": 4.127, "r2scan_gap_at_one_k_point_ev": 0.649}, "mean_of_all_stacks": {"electron_barrier_ev": 0.887, "hole_barrier_ev": 3.653, "percent_with_a_gap": 100.0}, "partly_crystallised": false, "strongest_bragg_peak_of_the_cations": 0.172, "mean_atom_of_the_channel_faces": {"bonds_to_insulator_anions": 2.25, "bonds_to_insulator_cations": 0.5, "bonds_along_the_face": 0.0, "share_with_under_four_bonds": 0.062}, "largest_force_left_ev_angstrom": 0.029, "quench_ps": 13.8, "structure_from_learned_potential": {"lattice_angstrom": [[11.771, 0.0, 0.0], [0.0, 11.771, 0.0], [0.0, 0.0, 34.118]], "sites_fractional": [["Al", 0.0305, 0.0826, 0.4495], ["In", 0.2443, 0.253, 0.412], ["Al", 0.9544, 0.4688, 0.431], ["In", 0.2842, 0.8015, 0.4208], ["Al", 0.5314, 0.9796, 0.4524], ["In", 0.7383, 0.2355, 0.4171], ["Al", 0.5429, 0.4308, 0.4522], ["In", 0.7004, 0.6953, 0.4301], ["As", 0.0994, 0.3883, 0.3842], ["As", 0.4006, 0.1222, 0.3852], ["As", 0.1015, 0.8858, 0.3901], ["As", 0.3965, 0.6253, 0.3934], ["As", 0.6011, 0.3785, 0.3845], ["As", 0.9011, 0.1132, 0.3891], ["As", 0.6044, 0.8672, 0.3918], ["As", 0.8789, 0.6224, 0.3907], ["Al", 0.9973, 0.2466, 0.344], ["In", 0.2489, 0.9998, 0.3462], ["Al", 0.0043, 0.7516, 0.3466], ["In", 0.2566, 0.5143, 0.3466], ["Al", 0.4963, 0.249, 0.3424], ["In", 0.7484, 0.9892, 0.3484], ["Al", 0.4952, 0.7486, 0.3458], ["In", 0.7489, 0.4999, 0.3446], ["As", 0.1142, 0.125, 0.3019], ["As", 0.3858, 0.375, 0.3019], ["As", 0.1142, 0.625, 0.3019], ["As", 0.3858, 0.875, 0.3019], ["As", 0.6142, 0.125, 0.3019], ["As", 0.8858, 0.375, 0.3019], ["As", 0.6142, 0.625, 0.3019], ["As", 0.8858, 0.875, 0.3019], ["Al", 0.0, 0.0, 0.2588], ["In", 0.25, 0.25, 0.2588], ["Al", 0.0, 0.5, 0.2588], ["In", 0.25, 0.75, 0.2588], ["Al", 0.5, 0.0, 0.2588], ["In", 0.75, 0.25, 0.2588], ["Al", 0.5, 0.5, 0.2588], ["In", 0.75, 0.75, 0.2588], ["As", 0.1142, 0.375, 0.2156], ["As", 0.3858, 0.125, 0.2156], ["As", 0.1142, 0.875, 0.2156], ["As", 0.3858, 0.625, 0.2156], ["As", 0.6142, 0.375, 0.2156], ["As", 0.8858, 0.125, 0.2156], ["As", 0.6142, 0.875, 0.2156], ["As", 0.8858, 0.625, 0.2156], ["Al", 0.0, 0.25, 0.1725], ["In", 0.25, 0.0, 0.1725], ["Al", 0.0, 0.75, 0.1725], ["In", 0.25, 0.5, 0.1725], ["Al", 0.5, 0.25, 0.1725], ["In", 0.75, 0.0, 0.1725], ["Al", 0.5, 0.75, 0.1725], ["In", 0.75, 0.5, 0.1725], ["As", 0.1142, 0.125, 0.1294], ["As", 0.3858, 0.375, 0.1294], ["As", 0.1142, 0.625, 0.1294], ["As", 0.3858, 0.875, 0.1294], ["As", 0.6142, 0.125, 0.1294], ["As", 0.8858, 0.375, 0.1294], ["As", 0.6142, 0.625, 0.1294], ["As", 0.8858, 0.875, 0.1294], ["Al", 0.991, 0.0095, 0.0875], ["In", 0.2502, 0.2494, 0.0844], ["Al", 0.9928, 0.5038, 0.0863], ["In", 0.2483, 0.7542, 0.0875], ["Al", 0.4991, 0.0016, 0.0864], ["In", 0.7497, 0.2503, 0.0863], ["Al", 0.5019, 0.4983, 0.0879], ["In", 0.7491, 0.7499, 0.0828], ["As", 0.1045, 0.3745, 0.0428], ["As", 0.3853, 0.1199, 0.0423], ["As", 0.1135, 0.8913, 0.0492], ["As", 0.3944, 0.6297, 0.0472], ["As", 0.6082, 0.3719, 0.0443], ["As", 0.8806, 0.1272, 0.0405], ["As", 0.6081, 0.8827, 0.0402], ["As", 0.8951, 0.632, 0.0408], ["Al", 0.9843, 0.26, 0.9957], ["In", 0.2541, 0.9815, 0.9989], ["Al", 0.0338, 0.7895, 0.9936], ["In", 0.2235, 0.5357, 0.0127], ["Al", 0.5109, 0.2331, 1.0], ["In", 0.7196, 0.0317, 0.9967], ["Al", 0.476, 0.7675, 0.9986], ["In", 0.7641, 0.4855, 0.0072], ["O", 0.2401, 0.3979, 0.5261], ["O", 0.2173, 0.9493, 0.7304], ["O", 0.7662, 0.9825, 0.6956], ["O", 0.2491, 0.5113, 0.7788], ["O", 0.2286, 0.8713, 0.8046], ["O", 0.2843, 0.4982, 0.6022], ["O", 0.1262, 0.6708, 0.9881], ["Ti", 0.3759, 0.0377, 0.6336], ["O", 0.4012, 0.1774, 0.7354], ["O", 0.8839, 0.3526, 0.9756], ["O", 0.3747, 0.9371, 0.4494], ["Si", 0.1372, 0.3793, 0.6964], ["O", 0.3696, 0.9878, 0.8515], ["O", 0.6691, 0.2637, 0.6006], ["O", 0.2522, 0.9978, 0.6058], ["O", 0.4689, 0.3053, 0.9575], ["O", 0.8748, 0.8662, 0.6249], ["O", 0.3955, 0.9266, 0.671], ["Si", 0.9847, 0.7998, 0.6425], ["O", 0.9802, 0.6668, 0.6309], ["O", 0.1309, 0.8618, 0.9589], ["Ti", 0.3398, 0.1533, 0.8425], ["O", 0.5981, 0.3055, 0.4725], ["O", 0.3684, 0.7331, 0.833], ["O", 0.0512, 0.0747, 0.7508], ["O", 0.228, 0.0197, 0.5104], ["O", 0.5064, 0.5824, 0.6432], ["Si", 0.4414, 0.413, 0.8543], ["O", 0.1056, 0.5235, 0.9117], ["O", 0.2631, 0.3277, 0.7014], ["Ti", 0.9741, 0.2052, 0.7495], ["O", 0.709, 0.4696, 0.9486], ["O", 0.7599, 0.7501, 0.4821], ["O", 0.2495, 0.7439, 0.8992], ["O", 0.6712, 0.1817, 0.6746], ["O", 0.765, 0.6524, 0.6511], ["O", 0.8455, 0.3658, 0.4448], ["O", 0.3259, 0.4814, 0.8727], ["O", 0.6563, 0.1031, 0.4533], ["Ti", 0.3398, 0.8744, 0.718], ["Si", 0.3723, 0.249, 0.6962], ["Ti", 0.7446, 0.8512, 0.6706], ["Ti", 0.5268, 0.2229, 0.5724], ["O", 0.9202, 0.5725, 0.6984], ["O", 0.4282, 0.9418, 0.7601], ["O", 0.5504, 0.6896, 0.8818], ["O", 0.0601, 0.1911, 0.9596], ["Ti", 0.9828, 0.5852, 0.883], ["O", 0.8888, 0.4695, 0.8942], ["Ti", 0.2458, 0.4796, 0.9214], ["Ti", 0.5543, 0.245, 0.9198], ["Ti", 0.6068, 0.3085, 0.6532], ["O", 0.3648, 0.3149, 0.8326], ["O", 0.1507, 0.6212, 0.5432], ["Si", 0.6668, 0.8063, 0.5098], ["Si", 0.1745, 0.894, 0.5914], ["O", 0.9587, 0.2311, 0.801], ["O", 0.4687, 0.1446, 0.8907], ["O", 0.7268, 0.79, 0.9134], ["O", 0.3459, 0.8244, 0.9817], ["O", 0.1988, 0.1716, 0.8744], ["O", 0.6055, 0.1489, 0.9732], ["O", 0.4883, 0.1258, 0.8137], ["O", 0.0512, 0.4112, 0.5805], ["O", 0.6879, 0.0563, 0.8688], ["O", 0.4236, 0.2767, 0.5369], ["O", 0.8994, 0.8294, 0.9764], ["Ti", 0.2115, 0.466, 0.8286], ["O", 0.4861, 0.3454, 0.6111], ["O", 0.9467, 0.8069, 0.6891], ["O", 0.8086, 0.0676, 0.5774], ["O", 0.6274, 0.1704, 0.5329], ["O", 0.733, 0.8522, 0.5488], ["Ti", 0.6306, 0.5831, 0.6742], ["Si", 0.5882, 0.1755, 0.4872], ["O", 0.82, 0.7158, 0.7578], ["Ti", 0.8048, 0.0986, 0.898], ["O", 0.5852, 0.57, 0.4645], ["O", 0.4939, 0.5139, 0.827], ["O", 0.9136, 0.6205, 0.833], ["O", 0.4691, 0.1015, 0.482], ["O", 0.1135, 0.3576, 0.8373], ["O", 0.1583, 0.5161, 0.7013], ["O", 0.4848, 0.3213, 0.6862], ["O", 0.2406, 0.3376, 0.9394], ["O", 0.3467, 0.679, 0.5092], ["O", 0.299, 0.5812, 0.9566], ["O", 0.255, 0.7977, 0.5711], ["Ti", 0.808, 0.3796, 0.928], ["O", 0.537, 0.9034, 0.91], ["Ti", 0.9477, 0.6954, 0.7277], ["Si", 0.347, 0.3411, 0.504], ["Si", 0.5896, 0.7753, 0.9167], ["O", 0.0178, 0.9731, 0.4833], ["O", 0.5022, 0.7264, 0.7748], ["Si", 0.7298, 0.1111, 0.7099], ["O", 0.167, 0.8083, 0.4998], ["O", 0.8435, 0.3031, 0.5343], ["O", 0.3012, 0.2473, 0.4729], ["O", 0.0782, 0.6838, 0.7536], ["O", 0.8864, 0.8663, 0.8194], ["O", 0.2531, 0.1177, 0.7991], ["Ti", 0.1642, 0.0056, 0.7798], ["Ti", 0.6353, 0.6961, 0.7531], ["O", 0.1425, 0.6055, 0.8418], ["O", 0.3032, 0.7222, 0.7216], ["O", 0.1045, 0.8508, 0.63], ["O", 0.3411, 0.1606, 0.6612], ["Ti", 0.7664, 0.9293, 0.5906], ["O", 0.8928, 0.4631, 0.6316], ["Ti", 0.3073, 0.0729, 0.4698], ["O", 0.9167, 0.9596, 0.887], ["O", 0.9416, 0.711, 0.9088], ["Si", 0.9878, 0.3684, 0.6199], ["O", 0.4161, 0.4423, 0.4809], ["O", 0.2743, 0.0873, 0.9519], ["Ti", 0.8277, 0.7238, 0.813], ["O", 0.6152, 0.565, 0.728], ["O", 0.7936, 0.0098, 0.9415], ["Ti", 0.2325, 0.7472, 0.9522], ["O", 0.4809, 0.0989, 0.5987], ["O", 0.5764, 0.7118, 0.5266], ["Ti", 0.4381, 0.4927, 0.6049], ["Ti", 0.4848, 0.6038, 0.5101], ["Si", 0.1163, 0.9343, 0.5119], ["O", 0.5327, 0.3654, 0.8845], ["O", 0.0108, 0.4586, 0.4786], ["Ti", 0.9304, 0.3318, 0.4904], ["Si", 0.8867, 0.5842, 0.6519], ["Ti", 0.21, 0.6086, 0.7394], ["O", 0.075, 0.8269, 0.857], ["O", 0.0827, 0.3537, 0.6537], ["O", 0.0544, 0.3246, 0.7288], ["O", 0.6619, 0.9009, 0.6303], ["O", 0.6764, 0.6803, 0.8115], ["O", 0.916, 0.2547, 0.6113], ["Ti", 0.8642, 0.8434, 0.9261], ["O", 0.178, 0.0934, 0.4376], ["O", 0.4828, 0.524, 0.5559], ["Ti", 0.5198, 0.6662, 0.8306], ["O", 0.939, 0.1886, 0.8799], ["O", 0.0003, 0.2078, 0.475], ["O", 0.5908, 0.901, 0.4894], ["Ti", 0.0446, 0.2027, 0.8441], ["O", 0.7297, 0.2427, 0.9135], ["Si", 0.2331, 0.7247, 0.5307], ["Ti", 0.8031, 0.2215, 0.5765], ["Ti", 0.2053, 0.7506, 0.8487], ["O", 0.678, 0.4393, 0.6644], ["Ti", 0.5361, 0.0008, 0.8691], ["Ti", 0.4955, 0.0909, 0.7637], ["Ti", 0.399, 0.8785, 0.8125], ["Si", 0.9838, 0.9244, 0.8471], ["O", 0.5544, 0.7268, 0.9588], ["O", 0.5461, 0.8865, 0.8306], ["O", 0.6483, 0.7689, 0.7029], ["O", 0.839, 0.1796, 0.7252], ["O", 0.6383, 0.0922, 0.745], ["O", 0.0515, 0.0315, 0.8274], ["Ti", 0.1778, 0.4826, 0.5636], ["O", 0.081, 0.9299, 0.5584], ["Ti", 0.1894, 0.1913, 0.931]]}, "structure_after_r2scan": {"lattice_angstrom": [[11.771, 0.0, 0.0], [0.0, 11.771, 0.0], [0.0, 0.0, 34.118]], "sites_fractional": [["Al", 0.0359, 0.0746, 0.4486], ["In", 0.2469, 0.2498, 0.4119], ["Al", 0.9605, 0.4637, 0.4308], ["In", 0.2875, 0.7958, 0.4201], ["Al", 0.5395, 0.9713, 0.4537], ["In", 0.7441, 0.23, 0.4171], ["Al", 0.5513, 0.422, 0.4534], ["In", 0.7054, 0.6928, 0.4287], ["As", 0.1034, 0.3859, 0.3841], ["As", 0.4016, 0.1203, 0.385], ["As", 0.1048, 0.8804, 0.3911], ["As", 0.4013, 0.6239, 0.3937], ["As", 0.6057, 0.373, 0.3855], ["As", 0.9052, 0.1102, 0.389], ["As", 0.6084, 0.865, 0.3919], ["As", 0.8841, 0.62, 0.3912], ["Al", 0.9978, 0.2465, 0.3438], ["In", 0.2477, 0.9981, 0.3462], ["Al", 0.0059, 0.7513, 0.3463], ["In", 0.2591, 0.5151, 0.3466], ["Al", 0.4966, 0.2486, 0.3425], ["In", 0.7496, 0.99, 0.3482], ["Al", 0.4957, 0.7485, 0.3456], ["In", 0.7503, 0.4999, 0.345], ["As", 0.1142, 0.125, 0.3019], ["As", 0.3858, 0.375, 0.3019], ["As", 0.1142, 0.625, 0.3019], ["As", 0.3858, 0.875, 0.3019], ["As", 0.6142, 0.125, 0.3019], ["As", 0.8858, 0.375, 0.3019], ["As", 0.6142, 0.625, 0.3019], ["As", 0.8858, 0.875, 0.3019], ["Al", 0.0, 0.0, 0.2588], ["In", 0.25, 0.25, 0.2588], ["Al", 0.0, 0.5, 0.2588], ["In", 0.25, 0.75, 0.2588], ["Al", 0.5, 0.0, 0.2588], ["In", 0.75, 0.25, 0.2588], ["Al", 0.5, 0.5, 0.2588], ["In", 0.75, 0.75, 0.2588], ["As", 0.1142, 0.375, 0.2156], ["As", 0.3858, 0.125, 0.2156], ["As", 0.1142, 0.875, 0.2156], ["As", 0.3858, 0.625, 0.2156], ["As", 0.6142, 0.375, 0.2156], ["As", 0.8858, 0.125, 0.2156], ["As", 0.6142, 0.875, 0.2156], ["As", 0.8858, 0.625, 0.2156], ["Al", 0.0, 0.25, 0.1725], ["In", 0.25, 0.0, 0.1725], ["Al", 0.0, 0.75, 0.1725], ["In", 0.25, 0.5, 0.1725], ["Al", 0.5, 0.25, 0.1725], ["In", 0.75, 0.0, 0.1725], ["Al", 0.5, 0.75, 0.1725], ["In", 0.75, 0.5, 0.1725], ["As", 0.1142, 0.125, 0.1294], ["As", 0.3858, 0.375, 0.1294], ["As", 0.1142, 0.625, 0.1294], ["As", 0.3858, 0.875, 0.1294], ["As", 0.6142, 0.125, 0.1294], ["As", 0.8858, 0.375, 0.1294], ["As", 0.6142, 0.625, 0.1294], ["As", 0.8858, 0.875, 0.1294], ["Al", 0.9932, 0.0073, 0.0871], ["In", 0.2502, 0.2492, 0.0855], ["Al", 0.9944, 0.5023, 0.086], ["In", 0.249, 0.7533, 0.0879], ["Al", 0.501, 0.0001, 0.0863], ["In", 0.7503, 0.2495, 0.0866], ["Al", 0.5026, 0.4975, 0.0879], ["In", 0.7502, 0.7492, 0.0833], ["As", 0.1056, 0.371, 0.0424], ["As", 0.3882, 0.1223, 0.0428], ["As", 0.1133, 0.8867, 0.0478], ["As", 0.3942, 0.6284, 0.047], ["As", 0.6098, 0.3714, 0.0436], ["As", 0.8814, 0.126, 0.0404], ["As", 0.6074, 0.8788, 0.0393], ["As", 0.8964, 0.6324, 0.0401], ["Al", 0.9837, 0.2588, 0.996], ["In", 0.2602, 0.9821, 0.0016], ["Al", 0.0311, 0.7789, 0.994], ["In", 0.2263, 0.5309, 0.0128], ["Al", 0.5146, 0.2315, 0.9999], ["In", 0.7224, 0.0284, 0.9972], ["Al", 0.4723, 0.7636, 0.9983], ["In", 0.7645, 0.4857, 0.0067], ["O", 0.2462, 0.3867, 0.5259], ["O", 0.222, 0.9409, 0.7301], ["O", 0.7619, 0.9662, 0.6948], ["O", 0.2555, 0.4999, 0.7786], ["O", 0.2298, 0.8667, 0.8049], ["O", 0.2875, 0.4874, 0.6013], ["O", 0.1274, 0.6634, 0.9879], ["Ti", 0.3837, 0.0236, 0.6337], ["O", 0.3984, 0.1708, 0.7363], ["O", 0.8835, 0.3528, 0.9759], ["O", 0.3833, 0.9314, 0.4492], ["Si", 0.1367, 0.3709, 0.6941], ["O", 0.3702, 0.9784, 0.8541], ["O", 0.6711, 0.257, 0.6007], ["O", 0.2595, 0.986, 0.6058], ["O", 0.4691, 0.2986, 0.9566], ["O", 0.8749, 0.8582, 0.6273], ["O", 0.4041, 0.9141, 0.6716], ["Si", 0.9889, 0.7905, 0.6419], ["O", 0.9784, 0.6599, 0.6276], ["O", 0.1222, 0.8485, 0.9563], ["Ti", 0.3434, 0.1444, 0.8454], ["O", 0.6057, 0.297, 0.4742], ["O", 0.3708, 0.7277, 0.8316], ["O", 0.0591, 0.0728, 0.7493], ["O", 0.2367, 0.0134, 0.5095], ["O", 0.5065, 0.5697, 0.6438], ["Si", 0.4459, 0.4041, 0.8544], ["O", 0.1084, 0.5174, 0.9096], ["O", 0.2602, 0.3132, 0.6979], ["Ti", 0.9755, 0.1975, 0.7482], ["O", 0.7068, 0.4643, 0.9477], ["O", 0.7666, 0.7378, 0.4817], ["O", 0.2503, 0.7367, 0.898], ["O", 0.6718, 0.1686, 0.674], ["O", 0.7646, 0.6441, 0.6502], ["O", 0.8506, 0.3615, 0.4446], ["O", 0.3267, 0.4695, 0.8714], ["O", 0.6642, 0.0933, 0.4545], ["Ti", 0.3429, 0.864, 0.7181], ["Si", 0.3736, 0.2388, 0.6959], ["Ti", 0.7378, 0.8373, 0.6684], ["Ti", 0.5309, 0.2105, 0.5731], ["O", 0.9235, 0.5596, 0.6947], ["O", 0.4307, 0.9303, 0.7602], ["O", 0.554, 0.6849, 0.8811], ["O", 0.0546, 0.1874, 0.959], ["Ti", 0.9835, 0.5803, 0.8825], ["O", 0.8901, 0.4651, 0.8939], ["Ti", 0.2475, 0.4719, 0.921], ["Ti", 0.5581, 0.2378, 0.9205], ["Ti", 0.6084, 0.2985, 0.6536], ["O", 0.3779, 0.2991, 0.8333], ["O", 0.1597, 0.6124, 0.5414], ["Si", 0.6756, 0.7948, 0.5099], ["Si", 0.1811, 0.8836, 0.5903], ["O", 0.9618, 0.2236, 0.7998], ["O", 0.4704, 0.1378, 0.8901], ["O", 0.7272, 0.7852, 0.9152], ["O", 0.3427, 0.8234, 0.981], ["O", 0.2018, 0.1644, 0.8742], ["O", 0.6083, 0.1469, 0.9724], ["O", 0.4917, 0.1056, 0.8136], ["O", 0.0532, 0.4026, 0.5778], ["O", 0.6898, 0.0498, 0.8692], ["O", 0.4287, 0.2659, 0.5379], ["O", 0.898, 0.8261, 0.9766], ["Ti", 0.2104, 0.4627, 0.8283], ["O", 0.4865, 0.3308, 0.6123], ["O", 0.966, 0.7913, 0.6894], ["O", 0.8137, 0.0585, 0.5767], ["O", 0.6354, 0.1611, 0.5342], ["O", 0.7474, 0.8425, 0.5479], ["Ti", 0.6319, 0.5705, 0.6738], ["Si", 0.5963, 0.1664, 0.488], ["O", 0.8242, 0.7034, 0.7554], ["Ti", 0.8089, 0.0938, 0.8979], ["O", 0.5922, 0.5616, 0.4663], ["O", 0.4965, 0.5064, 0.8271], ["O", 0.9163, 0.6147, 0.8319], ["O", 0.4773, 0.0929, 0.4833], ["O", 0.1171, 0.3497, 0.8368], ["O", 0.1641, 0.5064, 0.7001], ["O", 0.4865, 0.3127, 0.6871], ["O", 0.2386, 0.3307, 0.9401], ["O", 0.3593, 0.6692, 0.5102], ["O", 0.2986, 0.5737, 0.9556], ["O", 0.2627, 0.7867, 0.5711], ["Ti", 0.8085, 0.3764, 0.9283], ["O", 0.5388, 0.8972, 0.91], ["Ti", 0.9534, 0.6782, 0.7261], ["Si", 0.3549, 0.3317, 0.5043], ["Si", 0.5902, 0.7687, 0.9172], ["O", 0.0273, 0.9639, 0.4824], ["O", 0.506, 0.71, 0.7735], ["Si", 0.7295, 0.0963, 0.7092], ["O", 0.1808, 0.801, 0.4989], ["O", 0.8416, 0.2978, 0.5333], ["O", 0.3122, 0.2405, 0.4722], ["O", 0.0805, 0.664, 0.7541], ["O", 0.8869, 0.8599, 0.8171], ["O", 0.2576, 0.1072, 0.8001], ["Ti", 0.1683, 0.9998, 0.7796], ["Ti", 0.6382, 0.6822, 0.7518], ["O", 0.1432, 0.5996, 0.8405], ["O", 0.305, 0.7123, 0.7223], ["O", 0.1076, 0.8413, 0.6282], ["O", 0.3512, 0.1465, 0.6614], ["Ti", 0.7724, 0.9209, 0.5899], ["O", 0.8898, 0.4573, 0.6266], ["Ti", 0.3155, 0.0666, 0.4683], ["O", 0.9164, 0.9522, 0.8855], ["O", 0.9414, 0.7047, 0.9088], ["Si", 0.9865, 0.3621, 0.6167], ["O", 0.4255, 0.4334, 0.4827], ["O", 0.2687, 0.0814, 0.9519], ["Ti", 0.8309, 0.7161, 0.8107], ["O", 0.6196, 0.5499, 0.7274], ["O", 0.7986, 0.0083, 0.9414], ["Ti", 0.2297, 0.7437, 0.952], ["O", 0.4898, 0.0834, 0.5992], ["O", 0.5886, 0.7011, 0.5293], ["Ti", 0.441, 0.4789, 0.6048], ["Ti", 0.4974, 0.5938, 0.5113], ["Si", 0.1272, 0.9266, 0.5105], ["O", 0.5374, 0.3597, 0.8851], ["O", 0.0164, 0.4502, 0.4787], ["Ti", 0.9344, 0.3247, 0.4898], ["Si", 0.8865, 0.576, 0.6486], ["Ti", 0.2148, 0.5959, 0.739], ["O", 0.0734, 0.8179, 0.8557], ["O", 0.0784, 0.3512, 0.6517], ["O", 0.0529, 0.3188, 0.7269], ["O", 0.661, 0.8885, 0.6277], ["O", 0.6799, 0.673, 0.8105], ["O", 0.9159, 0.247, 0.6091], ["Ti", 0.8662, 0.8382, 0.9264], ["O", 0.1835, 0.0906, 0.4378], ["O", 0.4939, 0.5104, 0.5574], ["Ti", 0.5231, 0.6595, 0.83], ["O", 0.9454, 0.1813, 0.8789], ["O", 0.0012, 0.1985, 0.4748], ["O", 0.5973, 0.8895, 0.4906], ["Ti", 0.049, 0.1947, 0.8427], ["O", 0.735, 0.2372, 0.9132], ["Si", 0.2439, 0.7159, 0.5299], ["Ti", 0.8022, 0.2138, 0.5744], ["Ti", 0.207, 0.7453, 0.8483], ["O", 0.6836, 0.4272, 0.6645], ["Ti", 0.5403, 0.9936, 0.8691], ["Ti", 0.4944, 0.0805, 0.7632], ["Ti", 0.3997, 0.8758, 0.8139], ["Si", 0.9835, 0.9164, 0.8457], ["O", 0.5497, 0.7195, 0.9585], ["O", 0.5472, 0.8768, 0.8308], ["O", 0.6434, 0.7527, 0.7011], ["O", 0.8408, 0.1613, 0.7247], ["O", 0.6372, 0.0798, 0.7442], ["O", 0.0523, 0.0232, 0.8261], ["Ti", 0.1822, 0.4737, 0.5623], ["O", 0.0901, 0.9202, 0.5569], ["Ti", 0.1846, 0.1854, 0.9312]]}, "definitions": "The barrier for holes is the channel's valence edge less the insulator's, and that for electrons is the insulator's conduction edge less the channel's. By our own rule, the glass's valence edge passes over one filled level for every 20 anions, which in oxides usually puts it 0.2 to 0.7 eV under the highest, and with nitrogen can put it further. Its conduction edge passes over up to as many empty levels that are spread over fewer than ten atoms.", "run_times": ["r²SCAN and HSE06 on the channel's crystal in our DFT code (8 atoms): 322 s on 16 vCPUs (Intel Xeon).", "melt, quench and vibrations of the glass with PET-MAD, 6 runs (108 atoms): 1,566 to 6,342 s each on 4 vCPUs (AMD EPYC, Intel Xeon).", "r²SCAN relaxation of the glass in our DFT code, 6 runs (108 atoms): 240 to 844 s each on 16 vCPUs (AMD EPYC, Intel Xeon).", "levels of the glass in our DFT code, once with HSE06 and twice with dielectric-dependent PBE0, 6 runs (108 atoms): 323 to 597 s each on 16 vCPUs (AMD EPYC, Intel Xeon).", "melt and quench of the insulator on the channel with PET-MAD, 10 runs (250 atoms): 665 to 2,977 s each on 16 vCPUs (AMD EPYC, Intel Xeon).", "r²SCAN relaxation of the stack in our DFT code, 10 runs (250 atoms): 241 to 758 s each on 16 vCPUs (AMD EPYC, Intel Xeon)."]}